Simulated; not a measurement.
{"material": "amorphous La₅₀Nb₁₉Si₁₇Bi₁₄ oxide", "nominal_atomic_percent": {"Bi": 5.05, "La": 18.02, "Nb": 6.85, "O": 63.96, "Si": 6.13}, "how_its_cells_were_made": "The learned potential PET-MAD-S 1.6 cooled 6 melts of about 100 atoms (starting temperature 3400 to 4300 K) at 75 to 94 K/ps, with its pressure corrected to DFT's, to 45% of their starting temperature, and then to 300 K in a few ps. VASP, in r²SCAN+rVV10 without spin, then relaxed each glass's atoms and volume at 0 K. Springs kept the hot anions from pairing. So fast a quench leaves more disorder than a real glass has, and the composition may really crystallise or unmix.", "cell": "Number 2 of 6. One cell's values scatter about the glass's.", "atoms_in_the_cell": {"Bi": 5, "La": 18, "Nb": 7, "O": 64, "Si": 6}, "structure": {"method": "A learned potential's quench, last relaxed in r²SCAN+rVV10 by our DFT code.", "cubic_cell_side_angstrom": 11.603, "positions_angstrom": {"Bi": [[1.17, 2.14, 0.42], [5.63, 3.86, 9.75], [4.39, 0.64, 0.23], [5.99, 0.85, 6.74], [1.56, 8.2, 7.38]], "La": [[6.9, 5.86, 7.32], [11.13, 10.94, 10.16], [10.15, 10.29, 5.75], [6.65, 10.5, 9.47], [10.03, 9.91, 2.23], [2.34, 0.59, 6.8], [10.55, 5.01, 6.22], [8.76, 2.17, 8.88], [3.11, 4.35, 6.59], [9.57, 3.57, 1.26], [1.17, 4.69, 2.8], [4.29, 7.12, 9.58], [1.17, 5.44, 10.26], [1.91, 10.08, 3.93], [7.1, 6.37, 0.76], [4.12, 2.39, 3.59], [6.43, 10.22, 3.23], [4.09, 6.8, 3.88]], "Nb": [[9.56, 8.0, 8.95], [7.06, 5.22, 3.97], [8.32, 0.54, 0.33], [10.33, 7.19, 0.27], [0.23, 1.59, 4.07], [4.8, 9.12, 6.41], [2.08, 8.01, 1.31]], "O": [[3.45, 8.75, 2.39], [11.22, 1.51, 9.02], [4.27, 10.36, 10.62], [0.26, 4.01, 0.51], [0.91, 9.43, 1.65], [9.34, 5.63, 11.54], [8.58, 2.4, 11.2], [10.81, 1.09, 5.76], [5.57, 8.6, 4.83], [10.88, 6.91, 9.82], [3.15, 8.02, 5.92], [11.35, 4.19, 8.6], [7.86, 10.57, 1.34], [7.9, 1.73, 2.01], [0.51, 6.9, 5.94], [6.52, 3.25, 3.82], [2.91, 6.04, 1.69], [0.3, 3.36, 4.82], [6.41, 6.75, 3.08], [3.91, 2.29, 5.92], [8.9, 2.11, 4.3], [6.35, 5.78, 10.1], [2.63, 2.81, 1.73], [9.22, 6.87, 7.52], [9.13, 7.73, 1.57], [1.57, 7.3, 3.5], [10.19, 0.25, 0.66], [2.29, 6.35, 8.33], [11.35, 11.34, 3.66], [8.57, 10.13, 4.07], [10.98, 5.9, 3.92], [0.38, 6.69, 1.02], [1.53, 2.69, 7.43], [2.01, 1.04, 4.22], [7.28, 3.85, 8.42], [8.08, 4.83, 2.38], [3.53, 5.12, 10.87], [4.04, 0.23, 8.43], [6.37, 0.46, 11.36], [5.57, 5.38, 5.25], [3.93, 10.71, 5.64], [5.57, 7.78, 7.62], [3.05, 4.57, 4.21], [6.21, 10.35, 7.12], [1.03, 10.26, 6.08], [1.63, 3.0, 10.0], [11.08, 8.67, 4.21], [4.58, 0.16, 2.2], [9.36, 3.1, 6.7], [8.31, 5.49, 5.28], [11.44, 2.32, 2.4], [8.7, 11.48, 10.13], [1.79, 10.95, 9.48], [3.53, 9.28, 8.33], [2.31, 7.88, 11.09], [4.71, 4.86, 8.14], [10.24, 9.58, 8.2], [5.25, 4.68, 1.37], [6.51, 0.76, 4.14], [10.3, 8.97, 11.1], [7.92, 8.31, 9.7], [4.87, 7.09, 0.38], [8.42, 0.65, 6.57], [6.69, 1.07, 8.7]], "Si": [[7.45, 1.93, 3.54], [3.35, 10.62, 9.27], [0.58, 2.8, 8.74], [4.15, 5.63, 0.69], [9.32, 1.77, 5.85], [0.17, 7.23, 4.35]]}}, "density": {"method": "The volume that VASP's r²SCAN+rVV10 gave after the learned potential's quench.", "known_error": "It was 4% from the measured density (root mean square) in 45 oxide glasses and dense films.", "g_per_cm3": 5.73}, "thermal_conductivity": {"method": "Calculated by the harmonic theory of Allen and Feldman, in r²SCAN+rVV10 without spin, by our plane-wave PAW DFT code. That relaxed the cell's atoms again at its volume, to 0.003 eV/Å, and found its force constants by perturbation theory, at 500 eV and Γ. They were interpolated to 4×4×4 wavevectors, with the long-ranged forces of the Born charges. A mode's diffusivity sums its couplings to the others by the heat flux, and we gave that sum's delta function a Gaussian's standard deviation of 0.93 meV, which is four spacings of the lower half of the modes. The modes have Bose–Einstein statistics, and the structure is frozen at every temperature. Anharmonicity, the long free paths of sound waves, any electrons' heat and a film's interfaces are left out.", "known_error": "It usually reads low, and it failed its check on films. For about 55 bulk oxide glasses at room temperature, it gave a median 0.8 of the measured value, and 0.65 to 1.1 for eight in ten. About a quarter of those were measured as diffusivities, which we multiplied by our own heat capacities. For 19 oxide and nitride films the median was 0.8 too, but that range was 0.5 to 1.6, and it predicted the changes between one laboratory's films no better than assuming none. In–Zn and In–Ga–Zn oxides read 0.45 to 0.75, and no oxide of Hf or Zr could be checked. Other temperatures are nearly unchecked, and the cold values can be much lower still, as Si₃N₄'s was at 100 K.", "cautions": ["Some of these results are doubtful; see the notes after them."], "at_300_k_w_per_m_k": 0.586, "along_x_y_and_z_at_300_k_w_per_m_k": [0.59, 0.543, 0.626], "by_temperature_w_per_m_k": {"100 K": 0.335, "150 K": 0.436, "200 K": 0.505, "250 K": 0.553, "300 K": 0.586, "400 K": 0.628, "500 K": 0.652, "600 K": 0.666}, "notes_on_the_results": {"cautions": ["In this cell, some interpolated modes away from Γ are imaginary, and are left out."]}}, "dielectric_response": {"method": "Perturbation theory in r²SCAN+rVV10 by our DFT code, on a shifted 2×2×2 mesh, with the ions' part from the harmonic modes at Γ. One soft mode can dominate that part in a cell.", "known_error": "These weren't themselves checked against measurements. In 356 oxide cells both constants were a median 2% above those of a method in VASP, whose static constant erred by about 25% against measured oxides. That one was 1.6 to 1.8 times too high for five of nine films with much La or Zr, and only 0.4 to 0.6 of the four highest measured constants, those of Nb₂O₅, SrTa₂O₆, LaLuO₃ and a bismuth borate.", "electronic_dielectric_constant": 4.02, "static_dielectric_constant": 21.4, "mean_born_charges_e": {"Bi": 3.51, "La": 4.22, "Nb": 5.28, "O": -2.34, "Si": 3.2}}, "run_times": ["r²SCAN+rVV10 relaxation, perturbation theory with a field and Allen–Feldman sums in our DFT code (100 atoms): 676 s on 16 vCPUs (AMD EPYC)."]}